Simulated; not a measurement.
{"formula": "TiGeO4", "space_group": "P2_1/c", "property": "Seebeck coefficient against doping and temperature", "of": {"carriers": "electrons"}, "method": {"name": "Boltzmann equation at a constant relaxation time, on r²SCAN's bands with spin–orbit coupling", "program": "The DFT code and BoltzTraP2 26.3.1", "known_error": "In our only tests with gaps over 1 eV in r²SCAN, on three oxides and TiCoSb, whose gaps reach 2.2 eV, it fell short of all 14 measured coefficients, typically by a third."}, "notes": ["Each mass is that of one parabolic band with as many electrons and the same conductivity or Seebeck coefficient.", "The values without an axis are for grains of all orientations side by side. In so low a symmetry the axes are the conductivity's principal ones, which are found anew at each doping and temperature.", "While one sign of carrier conducts, the coefficient depends on how the relaxation time changes with energy, and not on its length. The second set of values has scattering in proportion to the density of states, which in doped crystals missed measurements by more, nearly always falling short, and sometimes had the wrong sign.", "Doping only moves the Fermi level in the static crystal's bands, which is crude at 10²¹ per cm³. Phonon drag and polarons are left out, and whether the crystal can be so doped or so heated isn't calculated.", "The remaining notes are on the crystal's structure and ground state.", "The gap in r²SCAN is typically 20 to 30% too narrow, by our tests."], "values": {"net_doping_per_cm3": [1e+18, 1e+19, 1e+20, 1e+21], "seebeck_coefficient_microvolt_per_K": {"300 K": [-550, -354, -172, -63], "600 K": [-662, -465, -274, -128], "900 K": [-740, -542, -348, -181]}, "seebeck_coefficient_with_scattering_by_density_of_states_microvolt_per_K": {"300 K": [-492, -296, -118, -19], "600 K": [-585, -388, -197, -49], "900 K": [-646, -448, -254, -85]}, "seebeck_coefficient_by_axis_microvolt_per_K": {"best conducting": {"300 K": [-556, -360, -178, -66], "600 K": [-669, -471, -280, -128], "900 K": [-742, -544, -349, -178]}, "second": {"300 K": [-542, -346, -164, -58], "600 K": [-654, -456, -266, -132], "900 K": [-740, -542, -349, -187]}, "third": {"300 K": [-543, -346, -164, -54], "600 K": [-650, -453, -262, -126], "900 K": [-735, -537, -343, -184]}}, "conductivity_over_relaxation_time_1e18_per_ohm_m_s": {"300 K": [0.019, 0.19, 1.8, 15], "600 K": [0.017, 0.17, 1.7, 14], "900 K": [0.015, 0.15, 1.5, 13]}, "conductivity_over_relaxation_time_by_axis_1e18_per_ohm_m_s": {"best conducting": {"300 K": [0.033, 0.33, 3.3, 30], "600 K": [0.031, 0.31, 3.1, 28], "900 K": [0.028, 0.28, 2.8, 25]}, "second": {"300 K": [0.012, 0.12, 1.1, 8.0], "600 K": [0.01, 0.1, 0.96, 7.8], "900 K": [0.0086, 0.086, 0.84, 7.5]}, "third": {"300 K": [0.012, 0.12, 1.1, 7.6], "600 K": [0.0096, 0.096, 0.92, 7.3], "900 K": [0.0081, 0.081, 0.79, 7.0]}}, "undoped_seebeck_coefficient_microvolt_per_K": {"900 K": -4}, "undoped_seebeck_coefficient_with_scattering_by_density_of_states_microvolt_per_K": {"900 K": 141}, "undoped_seebeck_coefficient_by_axis_microvolt_per_K": {"best conducting": {"900 K": -526}, "second": {"900 K": 387}, "third": {"900 K": 442}}, "undoped_conductivity_over_relaxation_time_1e18_per_ohm_m_s": {"900 K": 3.4e-05}, "undoped_conductivity_over_relaxation_time_by_axis_1e18_per_ohm_m_s": {"best conducting": {"900 K": 4.5e-05}, "second": {"900 K": 2.8e-05}, "third": {"900 K": 2.8e-05}}, "undoped_carriers_of_each_sign_per_cm3": {"900 K": 1100000000000000.0}, "fermi_level_above_the_conduction_band_bottom_eV": {"300 K": [-0.1, -0.04, 0.04, 0.19], "600 K": [-0.26, -0.14, -0.01, 0.17], "900 K": [-0.45, -0.28, -0.09, 0.13]}, "conductivity_mass_in_electron_masses": {"300 K": [1.5, 1.5, 1.5, 1.9], "600 K": [1.7, 1.7, 1.7, 2.0], "900 K": [1.9, 1.9, 1.9, 2.1]}, "seebeck_mass_in_electron_masses": {"300 K": [1.6, 1.6, 1.6, 2.1], "600 K": [1.9, 1.9, 1.9, 2.5], "900 K": [2.3, 2.3, 2.3, 2.7]}, "highest_power_factor_over_relaxation_time_1e10_W_per_m_K2_s": {"300 K": 5.9, "600 K": 24, "900 K": 43}, "doping_at_that_power_factor_per_cm3": {"300 K": 1e+21, "600 K": 1e+21, "900 K": 1e+21}, "seebeck_coefficient_at_that_power_factor_microvolt_per_K": {"300 K": -63, "600 K": -128, "900 K": -181}, "with_a_coefficient_of_at_least_100_microvolt_per_K": {"highest_power_factor_over_relaxation_time_1e10_W_per_m_K2_s": {"300 K": 5.9}, "doping_at_that_power_factor_per_cm3": {"300 K": 3e+20}, "seebeck_coefficient_at_that_power_factor_microvolt_per_K": {"300 K": -114}}, "gap_of_these_bands_eV": 1.95}, "structure": {"cell": {"a": 5.373, "b": 4.492, "c": 5.347, "beta": 113.47}, "sites": [["Ti", "2a", 0, 0, 0], ["Ge", "2d", 0.5, 0, 0.5], ["O", "4e", 0.1603, 0.1864, 0.3554], ["O", "4e", 0.3534, 0.7023, 0.6571]], "relaxed_in": "r²SCAN", "starting_structure": "a calculated one from the Alexandria database"}, "ground_state": {"method": "r²SCAN", "program": "dft", "energy_above_hull_meV_per_atom": 46, "magnetic_order": "none"}, "notes_on_the_results": {"notes": ["The bands have a gap of 1.95 eV, against a gap of 1.95 eV without spin–orbit coupling.", "Within 0.3 eV of their bottom, the conduction bands have minima at Γ (one valley) and at Γ (one valley, 0.27 eV higher).", "The sums count the calculated bands' states within 1.2 eV of the band edges, with BoltzTraP2's limit on the Fermi function's argument (fd._FD_XMAX) set to 60. For the second set, our script finds the mean squared velocity at each energy in bins of 0.005 meV, on up to eight randomly shifted k-meshes.", "BoltzTraP2 interpolated the bands from 183 k-points that symmetry leaves distinct, and misses further points near the edges by about 1 meV. As a check, the sums were repeated with those further points in the interpolation, with other random shifts. That changes the given tables of Seebeck coefficients and conductivities by 1% or less, with a coefficient's size taken as at least 86 μV/K and at most 500.", "The undoped values hang on the gap, and the coefficient above all on the assumption that electrons and holes have the same relaxation time. At 900 K the two sets disagree even in its sign, so the bands alone don't settle it. At 900 K they hold only for a perfect crystal, since a real one's defects can outnumber so few carriers. At 300 and 600 K so few carriers cross the gap that they aren't given.", "The highest power factor is sought among the dopings of 10¹⁷ to 10²¹ per cm³ that give the coefficient the carriers' own sign, and leave the Fermi level within 0.5 eV of the gap. At 300, 600 and 900 K it is still rising at one of those limits. At 300 K its coefficient is under 100 μV/K in size, so the carriers' own conduction of heat would leave a poor thermoelectric."]}, "run_times": {"this_property": ["r²SCAN+SOC single point with band energies, 2 runs (12 atoms, 72 k-points): 15 s (bands at 99 k-points) and 17 s (bands at 108 k-points) on 16 vCPUs (AMD EPYC).", "BoltzTraP2, band interpolation and Boltzmann transport, 2 runs (12 atoms, 9 bands): 16 s (183 irreducible k-points) and 16 s (207 irreducible k-points) on 4 vCPUs (AMD EPYC).", "BoltzTraP2, band interpolation and search for valleys (12 atoms, 9 bands, 183 irreducible k-points): 2 s on 4 vCPUs (Intel Xeon).", "Together these used 11 vCPU-minutes."]}}